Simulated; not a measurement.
{"formula": "Na2Zn2S3", "space_group": "C2/c", "property": "Bader charges", "method": {"name": "r²SCAN, with Bader's analysis of the density", "program": "our DFT code", "known_error": "In our tests on over 100 crystals, our DFT code's and VASP's mean charges of an element differed by 0.01 e in the median, and by about 0.3 e at most, in perchlorates, where our DFT code's match a calculation with all the electrons."}, "notes": ["Sites are numbered by element in the order of the structure's list, and are given only where an element's atoms differ by 0.05 e or more.", "A Bader charge is not an oxidation state: in a salt it's usually smaller, and in an alloy it also counts how the atoms share the space.", "Our own script averages the atoms' charges, and gives any maximum of the density on a bond between two like atoms of a non-metal or metalloid to those atoms.", "The remaining notes are on the crystal's structure and ground state.", "The gap in r²SCAN is typically 20 to 30% too narrow, by our tests."], "caution": "The crystal's structure or ground state is in some doubt; see the notes after the results.", "structure": {"cell": {"a": 14.629, "b": 13.044, "c": 6.667, "beta": 116.55}, "sites": [["Na", "4e", 0, 0.0702, 0.25], ["Na", "4e", 0, 0.7821, 0.25], ["Na", "8f", 0.1026, 0.4142, 0.6302], ["Zn", "8f", 0.1836, 0.2331, 0.2599], ["Zn", "8f", 0.2142, 0.0764, 0.7986], ["S", "8f", 0.1137, 0.3814, 0.0588], ["S", "8f", 0.138, 0.2161, 0.5556], ["S", "8f", 0.1525, 0.0743, 0.0728]], "relaxed_in": "r²SCAN", "starting_structure": "a calculated one from the Alexandria database"}, "values": {"mean_charges_e": {"Na": 0.86, "Zn": 0.93, "S": -1.19}, "charges_of_unlike_sites_e": {"S1": -1.24, "S2": -1.17, "S3": -1.16}, "mean_basin_volumes_Å3": {"Na": 9.5, "Zn": 13.4, "S": 32.1}}, "ground_state": {"method": "r²SCAN", "program": "our DFT code", "energy_above_hull_meV_per_atom": 2, "magnetic_order": "none"}, "notes_on_the_results": {"notes": ["The remaining notes are on the crystal's structure and ground state.", "Learned potentials relaxed some other structures of this formula and put them higher, and DFT didn't calculate them, so one may still be lower."]}, "run_times": {"this_property": ["Our DFT code, r²SCAN single point with Bader charges (28 atoms, 80 k-points): 35 s on 16 vCPUs (Intel Xeon)."]}}